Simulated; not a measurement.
{"formula": "Nb3Au", "space_group": "Pm-3n", "property": "sound speeds, the Debye temperature, and rough estimates of the thermal conductivity", "method": {"name": "Christoffel's equation for sound, starting from the crystal as relaxed in optB86b-vdW", "program": "VASP 6.6.1", "run_in": "optB86b-vdW", "by_quantity": ["Debye temperature, longitudinal speed of sound, transverse speed of sound: optB86b-vdW, from the elastic constants"], "in_general": "The elastic constants, from strained cells in the ground state's own method, give the speeds and the Debye temperature. Cahill's model gives the conductivity of a glass, and Slack's formula a rough one for the crystal, with no scattering calculated and the anharmonicity guessed from Poisson's ratio. In our test on 51 measured crystals, with r²SCAN's elastic constants, Slack's was typically off by a factor of 2.6, either way. The ground state's own program gives the stresses. Our own scripts fit the elastic constants to them, and apply the published formulas."}, "structure": {"cell": {"a": 5.204}, "sites": [["Nb", "6c", 0.25, 0, 0.5], ["Au", "2a", 0, 0, 0]], "relaxed_in": "optB86b-vdW", "starting_structure": "a measured one from the Crystallography Open Database"}, "values": {"longitudinal_sound_speed_of_a_polycrystal_in_km/s": 4.99, "shear_sound_speed_of_a_polycrystal_in_km/s": 2.39, "Debye_mean_of_the_sound_speeds_in_km/s": 2.6, "highest_sound_speed_in_any_direction_in_km/s": 5.66, "lowest_sound_speed_in_any_direction_in_km/s": 1.88, "acoustic_impedance_of_a_polycrystal_in_MRayl": 55.9, "Debye_temperature_from_the_elastic_constants_in_K": 298, "least_lattice_thermal_conductivity_at_300_K_by_Cahill's_model_in_W/(m_K)": 0.73, "lattice_thermal_conductivity_at_300_K_by_Slack's_formula_in_W/(m_K)": null}, "notes_on_the_results": {"notes": ["Sound, from the elastic constants by VASP's optB86b-vdW: in a polycrystal 4.99 km/s lengthwise and 2.39 in shear, from a bulk modulus of 193 GPa, a shear modulus of 63.9 GPa and a density of 11.21 g/cm³. Its acoustic impedance is 55.9 MRayl.", "The three waves' speeds in km/s are 5.66, 1.88 and 1.88 along a. Over all directions they range from 1.88 to 5.66.", "Debye temperature: 298 K, from a mean speed of 2.60 km/s, which is over the single crystal's directions and weights the slowest waves most.", "Cahill's model gives 0.73 W/(m K) at 300 K for the conductivity that its lattice would have as a glass, which is roughly the least that it could have.", "In optB86b-vdW it is a metal, whose electrons carry and scatter heat, so Slack's estimate is left out."]}, "run_times": {"this_calculation": ["The learned potential PET-OMat, finite-difference Hessian to precondition DFT's relaxation, 2 runs (8 atoms): 11 to 12 s each on 4 vCPUs (AMD EPYC).", "VASP, optB86b-vdW relaxation in a fixed cell for the elastic constants, 2 runs (8 atoms, 13×13×13 k-mesh, 4 steps): 28 to 32 min each on 16 vCPUs (AMD EPYC).", "Together these used 16 vCPU-hours."]}}